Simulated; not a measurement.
{"formula": "Ba3Ag3Al8", "space_group": "Immm", "property": "Bader charges", "method": {"name": "r²SCAN, with Bader's analysis of the density", "program": "our DFT code", "known_error": "In our tests on over 100 crystals, our DFT code's and VASP's mean charges of an element differed by 0.01 e in the median, and by about 0.3 e at most, in perchlorates, where our DFT code's match a calculation with all the electrons."}, "notes": ["Sites are numbered by element in the order of the structure's list, and are given only where an element's atoms differ by 0.05 e or more.", "A Bader charge is not an oxidation state: in a salt it's usually smaller, and in an alloy it also counts how the atoms share the space.", "Our own script averages the atoms' charges, and gives any maximum of the density on a bond between two like atoms of a non-metal or metalloid to those atoms.", "Electrons between the atoms, as in an electride, count as an atom's unless the density has a maximum there."], "structure": {"cell": {"a": 4.459, "b": 11.972, "c": 12.932}, "sites": [["Ba", "2a", 0, 0, 0], ["Ba", "4i", 0, 0, 0.2958], ["Ag", "2d", 0.5, 0, 0.5], ["Ag", "4h", 0, 0.2317, 0.5], ["Al", "8l", 0, 0.3013, 0.1075], ["Al", "8l", 0, 0.3094, 0.3122]], "relaxed_in": "r²SCAN", "starting_structure": "a calculated one from the Alexandria database"}, "values": {"mean_charges_e": {"Ba": 1.15, "Ag": -1.59, "Al": 0.16}, "charges_of_unlike_sites_e": {"Ba1": 1.22, "Ba2": 1.12, "Ag1": -1.0, "Ag2": -1.89, "Al1": 0.41, "Al2": -0.08}, "mean_basin_volumes_Å3": {"Ba": 29.1, "Ag": 30.0, "Al": 21.0}}, "ground_state": {"method": "r²SCAN", "program": "our DFT code", "energy_above_hull_meV_per_atom": 79, "magnetic_order": "none"}, "run_times": {"this_property": ["Our DFT code, r²SCAN single point with Bader charges (14 atoms, 288 k-points): 27 s on 16 vCPUs (Intel Xeon)."]}}